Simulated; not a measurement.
{"formula": "LaZn4", "space_group": "I4/mmm", "property": "electric field gradients and quadrupole couplings", "method": {"name": "r²SCAN", "program": "dft", "known_error": "In our tests on 74 crystals, 83 quadrupole couplings of various elements lay typically 10% from the measured ones, and within 25% four times in five, though small ones can be far off."}, "notes": ["The gradients are for atoms at rest. Vzz is the tensor's principal value of largest size. A coupling is the size of eQVzz/h, for the isotope's tabulated quadrupole moment Q (Stone, IAEA, INDC(NDS)-0833, 2021). A site's number counts its element's sites in the structure's order.", "The remaining notes are on the crystal's structure and ground state.", "A measured crystal that otherwise matches it is reported with a distortion to a lower symmetry, which the calculated one lacks."], "caution": "Some of these results are doubtful; see the notes after them.", "structure": {"cell": {"a": 4.367, "c": 10.155}, "sites": [["La", "2a", 0, 0, 0], ["Zn", "4d", 0, 0.5, 0.25], ["Zn", "4e", 0, 0, 0.3787]], "relaxed_in": "r²SCAN", "starting_structure": "a calculated one from the Alexandria database"}, "values": {"sites": {"La": {"Vzz_1e21_V_per_m2": 7.66, "asymmetry": 0.0, "Vzz_axis": "along c", "isotope": "139La", "quadrupole_coupling_size_MHz": 38.2, "highest_NQR_line_MHz": 8.18}, "Zn1": {"Vzz_1e21_V_per_m2": -1.65, "asymmetry": 0.0, "isotope": "67Zn", "quadrupole_coupling_size_MHz": 4.87, "highest_NQR_line_MHz": 1.46}, "Zn2": {"Vzz_1e21_V_per_m2": 0.75, "asymmetry": 0.0, "isotope": "67Zn", "quadrupole_coupling_size_MHz": 2.22, "highest_NQR_line_MHz": 0.666}}}, "ground_state": {"method": "r²SCAN", "program": "dft", "energy_above_hull_meV_per_atom": 7, "magnetic_order": "none"}, "notes_on_the_results": {"notes": ["At Zn1 and Zn2, a coarser mesh of k-points may change the gradient by up to a quarter, or by 0.04 × 10²¹ V/m² where it is small.", "The remaining notes are on the crystal's structure and ground state.", "The crystal lies 7 meV per atom above another structure of this formula, a measured one (COD 2018489) in space group Cmcm."]}, "run_times": {"this_property": ["r²SCAN single point with electric field gradients, 2 runs (5 atoms): 16 s (2,025 k-points) and 29 s (4,096 k-points) on 4 vCPUs (AMD EPYC)."]}}